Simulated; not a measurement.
{"fragment": "CH3", "formula": "CH3", "covered_by": "cymene*, 1 in the cell, or 0.6 a nm²", "abbreviations": {"cymene": "p-cymene, C10H14"}, "face": "Ru(0001)", "about": "Part of a network of reactions for the thermal atomic layer deposition of Ru on itself. The slab was cut from the crystal at rev-vdW-DF2's lattice (a = 2.711, c = 4.276 Å), and is 6.4 Å thick, with its lowest 50% of atoms held. In rev-vdW-DF2's tests of this slab with Cl, CO and an adatom, a finer k-mesh than the energies' moved an energy of adsorption by up to 0.01 eV (0.5%), a wider cell (where the site was the same) by 0.01 eV (0.6%), and more held layers by 0.07 eV (3.3%), where the percentages are of those energies' mean size.", "method": "Plane-wave PAW DFT in our DFT code. rev-vdW-DF2 made the structures and vibrations, from starts that learned potentials proposed, and r²SCAN+rVV10, optB88-vdW and RPBE are single points on those structures. optB88-vdW is close kin to rev-vdW-DF2, so their agreement shows little. RPBE has no dispersion, so it binds large fragments too weakly, to the slab and to each other. A star marks what is adsorbed. Energies are electronic, with no zero-point energy unless they say so. PET-MAD ran with D3 dispersion. The slab is Ru100, with its lowest 50 atoms held, in a cell of 1.59 nm² by 25 Å, with a dipole correction. Its k-mesh is 2×2 shifted for structures and 3×3 shifted for energies, which are extrapolated from a Gaussian smearing of 0.2 eV. Each energy had a search for lower electronic states. rev-vdW-DF2's also tested for a magnet, and the other methods have spin only where it found one. In a bond or a structure the slab's atoms are marked (s) and the layer's (l), and z is from the slab's highest atom under the layer alone. Atoms count as bonded within 1.22 times the sum of their covalent radii plus 0.1 Å, and hollows of different stacking aren't told apart. Wavenumbers are with the slab held still, so by the reduced mass the stretch of a bond to one of its atoms is too low, by up to about half where that atom is much the lighter. The layer is held still too, so the stretch of a heavy atom's bond to one of its light atoms can be several times too low. The layer's copies are spectators, and whatever the equation names is added to them. Every structure has that same count, which stay whole on the slab but are arranged anew, and its energy is taken against the layer alone, as its own search arranged it, which needn't be the lowest way. What is added can squeeze the spectators into the rest of a small cell, which can cost more than on a wide face at this coverage. Only a metal atom that is added, bare or in a complex, may bond to spectators, and not if one of its ligands is their like. Any other bond to one counts as another species, and so as another step. Whether such a layer would form, or last at a process's temperature, isn't tested here.", "the_layer_alone_in_rev-vdW-DF2": {"copies_by_their_bonds": {"C to 1 Ru (×5); H to 1 Ru": 1}}, "known_errors": ["Against 9 binding energies of H, O and small molecules on Ru, Rh and Ir, derived from measurements, the mean absolute error was 0.33 eV (29% of the mean size) in rev-vdW-DF2, 0.49 (43%) in r²SCAN+rVV10, 0.33 (29%) in optB88-vdW and 0.29 (25%) in RPBE. In rev-vdW-DF2, all of them were too strong. RPBE's error is mostly that of NH₃ and two alkanes, which it binds too weakly or not at all. In rev-vdW-DF2, 7 differences between them of over 0.2 eV (0.61 on average) were 25% off, and 100% had the right sign. So rev-vdW-DF2 missed our pass mark (0.2 eV and 25%, with differences under 50% off and 85% right in sign). Trends between faces are barely tested. No measured case had a halogen, a precursor or a large ligand, or was on Mo or a compound.", "That check is of clean faces. Among spectators only two values were checked, water's binding among O on Ru and CO's barrier to burning among O on Rh (with 0.44 of a layer, against the measured 0.5), and the mean absolute error was 0.18 eV (20% of the mean size) in rev-vdW-DF2, 0.33 (37%) in r²SCAN+rVV10, 0.18 (21%) in optB88-vdW and 0.27 (30%) in RPBE. These are too few for a pass.", "A lower arrangement may exist. A fragment that is no step's reactant has seldom had such a start.", "Of 161 random states and tops on covered faces, a search twice as long from another seed found one lower by over 0.1 eV for 29 (18%), by 1.12 eV at most, and only a higher one for 25. It found one for 1 of the 2 that had none.", "In 14 random cases with no spin in the narrower cells, VASP's r²SCAN+rVV10 gave the saddles' heights over their two ends within 0.008 eV of this program's on average (1.0% of their mean size), and 0.04 eV at worst."], "search": "The learned potential PET-MAD relaxed 73 starts, and then 32 changes to the lowest. Some were set aside, as a spectator broke up (8 starts); it bonded to a spectator (2 starts). Another learned potential relaxed the lowest again. DFT relaxed 4 of the proposed structures.", "reaction": "CH3(g) → CH3*", "its_energy_eV": {"covered": {"rev-vdW-DF2": -2.37, "r²SCAN+rVV10": -2.34, "optB88-vdW": -2.24, "RPBE": -1.62, "range": "0.75 eV, 35% of their mean size (0.13 eV without RPBE)", "signs": "agree"}, "clean": {"rev-vdW-DF2": -2.48, "r²SCAN+rVV10": -2.46, "optB88-vdW": -2.33, "RPBE": -1.78}}, "rise_from_the_clean_face_eV": {"rev-vdW-DF2": 0.11, "r²SCAN+rVV10": 0.12, "optB88-vdW": 0.09, "RPBE": 0.16, "range": "0.07 eV, 58% of their mean size (0.03 eV without RPBE)", "signs": "agree"}, "in_rev-vdW-DF2": {"bonded": "C to 3 Ru", "bonded_on_the_clean_face": "C to 3 Ru", "bonds_to_the_slab_Å": {"C1–Ru(s)": [2.27, 2.31, 2.31]}, "own_bonds_Å": {"C1–H2": 1.12, "C1–H3": 1.12, "C1–H4": 1.12}, "bader_charge_e": -0.32, "bader_charges_e": {"C1": -0.4, "H2": 0.02, "H3": 0.04, "H4": 0.02}, "work_function_eV": {"the_layer_alone": 4.25, "with_it": 4.11}, "wavenumbers_cm-1": "217 241 368 421 458 494 1149 1288 1289 2700 2751 2758", "to_the_nearest_spectators_Å": ["C1–H(l) 2.83"], "structure_Å": "C1 0.00 0.00 1.65; H2 0.89 0.53 2.08; H3 -0.90 0.52 2.09; H4 -0.01 -1.04 2.08; Ru(s) 0.03 -1.57 -0.04; Ru(s) -1.30 0.75 -0.05; Ru(s) 1.38 0.77 -0.04; H(l) 2.44 -1.41 1.84"}, "notes": ["Some of the clean face's values are from a cell of another width."], "run_times": ["a search for a fragment's layers with the learned potential PET-MAD (244 atoms): 3,726 s on 16 vCPUs (AMD EPYC).", "anneals by molecular dynamics, and relaxations with a learned potential, and not DFT (124 atoms): 136 s on one shared H100.", "relaxations with a learned potential, and not DFT, 2 runs (124 to 128 atoms): 2 s each on one shared H100.", "rev-vdW-DF2 relaxation of a slab in our DFT code, 9 runs (124 to 128 atoms): 221 to 836 s each on 16 vCPUs (AMD EPYC, Intel Xeon).", "a run of our DFT code that needed more memory, 2 runs (124 to 128 atoms): 637 to 1,089 s each on 16 vCPUs (AMD EPYC).", "rev-vdW-DF2 single point on a slab in our DFT code, with a search for lower electronic states, 2 runs (124 to 128 atoms): 344 to 899 s each on 32 vCPUs (AMD EPYC, Intel Xeon).", "a search for a fragment's poses with the learned potential PET-MAD (104 atoms): 128 s on 16 vCPUs (AMD EPYC).", "a search for a fragment's poses among spectators with the learned potential PET-MAD (128 atoms): 650 s on 16 vCPUs (Intel Xeon).", "r²SCAN+rVV10 single point on a slab in our DFT code, with a search for lower electronic states, 2 runs (124 to 128 atoms): 345 to 1,362 s each on 16 vCPUs (AMD EPYC, Intel Xeon).", "optB88-vdW single point on a slab in our DFT code, with a search for lower electronic states, 2 runs (124 to 128 atoms): 95 to 465 s each on 16 vCPUs (AMD EPYC, Intel Xeon).", "RPBE single point on a slab in our DFT code, with a search for lower electronic states, 2 runs (124 to 128 atoms): 77 to 80 s each on 16 vCPUs (AMD EPYC).", "rev-vdW-DF2 single point on a slab in our DFT code, with a search for lower electronic states (124 atoms): 85 s on 16 vCPUs (AMD EPYC).", "rev-vdW-DF2 force constants of an adsorbate by finite differences in our DFT code (128 atoms): 1,618 s on 16 vCPUs (Intel Xeon)."]}